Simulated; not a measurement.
{"formula": "Ba2BN2F", "space_group": "Pnma", "property": "point defect", "of": {"defect": "F on N's site", "site": ["N", "4c", 0.3111, 0.25, 0.7397]}, "method": {"name": "r²SCAN supercell at one k-point, searched from several starting structures in PBEsol, relaxed in VASP, given its energies by single points in our DFT code, corrected for its size, and set against HSE06's band edges", "program": "VASP 6.6.1 for the supercells' structures, with our DFT code for their energies, our DFT code for the band edges and the permittivity, and pydefect 0.10.1 for the correction", "known_error": "This sort of defect wasn't checked systematically, but donors' levels deeper than 0.1 eV were 0.4 eV from measured ones on average, and anion vacancies' 0.6 eV; formation energies were 0.5 eV off for Schottky and Frenkel pairs, nearly all in halides, and a like calculation of neutral oxygen vacancies was 0.8 eV off. All those tests but the oxygen vacancies' had VASP's energies for the supercells, and not our DFT code's. The cells weren't relaxed again in our DFT code, which would usually change the energies only slightly. A capture's relaxation and emission peak are more sensitive to that."}, "notes": ["The remaining notes are on the crystal's structure and ground state.", "The gap in r²SCAN is typically 20 to 30% too narrow, by our tests."], "caution": "Some of these results are doubtful; see the notes after them.", "values": {"host_band_gap_eV": 3.69, "stable_charges": [2, 0, -1, -2], "transition_levels": [{"charges": "+2/0", "above_valence_band_eV": 0.95, "below_conduction_band_eV": 2.74}, {"charges": "0/-1", "above_valence_band_eV": 3.35, "below_conduction_band_eV": 0.34}, {"charges": "-1/-2", "above_valence_band_eV": 3.69, "below_conduction_band_eV": 0.01}], "formation_energy_with_fermi_level_at_valence_band_top_eV": {"+2": -0.4, "+1": 0.85, "0": 1.49, "-1": 4.84, "-2": 8.53}, "formation_energy_with_fermi_level_in_mid_gap_eV": 1.49, "growth_for_these_energies": {"favours_the_defect": "most", "chemical_potentials_from_elements_at_0_K_eV": {"F": -6.28, "N": -2.48}, "in_equilibrium_with": ["elemental Ba", "solid BaF₂ from the Materials Project", "solid BaB₆ from the Materials Project"]}, "opposite_growth": {"chemical_potentials_from_elements_at_0_K_eV": {"F": -6.09, "N": -1.03}, "in_equilibrium_with": ["N₂ gas at 1000 K and 1 bar", "solid Ba₈B₅N₁₀F from the Materials Project", "solid Ba₁₂N₇ from our own calculations"], "adds_to_formation_energy_eV": 1.26}, "unpaired_electrons": {"+2": 0, "0": 0, "-1": 1, "-2": 2}, "capture_of_a_carrier": {"charge_before": 2, "captures": "electron", "zero_phonon_line_eV": 2.44, "relaxation_energy_eV": 1.87, "mean_phonon_energy_meV": 29, "huang_rhys_factor": 65.3, "classical_barrier_to_nonradiative_capture_eV": 0.04, "emission_peak_if_radiative_eV": null, "emission_width_at_300_K_eV": null}}, "structure": {"cell": {"a": 10.607, "b": 4.192, "c": 10.536}, "sites": [["Ba", "4c", 0.0287, 0.25, 0.1654], ["Ba", "4c", 0.1777, 0.25, 0.5144], ["B", "4c", 0.2226, 0.25, 0.8299], ["N", "4c", 0.1422, 0.25, 0.9293], ["N", "4c", 0.3111, 0.25, 0.7397], ["F", "4c", 0.4495, 0.25, 0.0949]], "relaxed_in": "r²SCAN", "starting_structure": "a guess, made by putting other elements into another crystal's structure, and relaxing or resizing it with learned potentials"}, "ground_state": {"method": "r²SCAN", "program": "our DFT code", "energy_above_hull_meV_per_atom": 0, "magnetic_order": "none"}, "notes_on_the_results": {"notes": ["Charges from +2 to −4 were calculated, in a supercell of 72 atoms whose images lie 10.5 Å apart. There, at one mean-value k-point, away from Γ, VASP relaxed 26 defect structures with PBEsol, and then, with r²SCAN, the best at each charge that the defect held. A relaxation stops, often at its first step in the second functional, once it is predicted to gain under 4 meV more in the first or 8 meV in the second, and that gain is counted. One that runs out of steps may have up to 50 meV left. The size correction (after Kumagai and Oba) uses a static permittivity of 12.8 to 13.0 by axis. Of two sites it is on the one that is lowest at a charge of +2, by 0.46 eV in PBEsol. Its other charges were started only there, and on another site its levels may differ.", "Aligned by the mean electrostatic potential, HSE06's valence-band top lies 0.48 eV below r²SCAN's, and its conduction-band bottom 0.32 eV above r²SCAN's, whose gap is 2.89 eV with the supercell's settings. Unless it is said below, a deep level stays put while those edges move, so its depth changes by that edge's shift.", "The formation energies and levels are from single points in our DFT code with r²SCAN, at the same k-point, on the structures that VASP relaxed: the perfect cell's and the defect's at charges of +2, +1, 0, −1, −2, −3 and −4. The elements' energies are our DFT code's too, as the chemical potentials are. The structures, the spins, the orbitals that decide which states count and the relaxation that follows a capture are VASP's. So are r²SCAN's own gap and band edges above.", "The level (+2/0) takes more than one electron at once (negative U), and there the charge +1 lies 0.31 eV higher.", "At a charge of +2, it has 1 B at 1.33 Å, where N had 1 B at 1.34 Å, and lies 0.3 Å off the site. At a charge of 0, it has 5 Ba at 2.64 to 3.20 Å, 3 F at 2.68 to 2.95 Å and 1 B at 2.89 Å, where N had 1 B at 1.34 Å and 2 Ba at 2.81 Å, and lies 1.8 Å off the site. At a charge of −1, with one unpaired electron and 68% of the atoms' spin on one B, one N and six Ba, it has 3 Ba at 2.61 to 2.70 Å, 3 F at 2.67 to 2.96 Å and 1 B at 2.94 Å, where N had 1 B at 1.34 Å and 2 Ba at 2.81 Å, and lies 1.8 Å off the site. At a charge of −2, with two unpaired electrons and 63% of the atoms' spin on one B and six Ba, it has 5 Ba at 2.62 to 3.19 Å, 3 F at 2.63 to 2.92 Å and 2 B at 3.08 to 3.16 Å, where N had 1 B at 1.34 Å and 2 Ba at 2.81 Å, and lies 1.9 Å off the site.", "At a charge of +2 the defect can capture an electron from the conduction-band bottom, which frees 2.44 eV. The atoms then move, by 6.1 amu^½ Å in mass-weighted distance, and give 1.87 eV to phonons, so the emission peaks at 0.57 eV. Of that relaxation, 0.33 eV is the correction for the cell's size, mostly for the ions' polarisation beyond it. The motion and its forces are only those within the cell. By the forces that set off that motion, the phonons' mean energy is 29 meV, and so the Huang–Rhys factor is 65. That makes the band 0.55 eV wide at half its height in the cold, and 0.77 eV at 300 K. The two states' parabolas cross 0.04 eV up, which is the classical barrier to capture without light. Any error in HSE06's gap passes into these energies. This capture is at the level (+2/+1), 1.26 eV above the valence-band top and 2.44 eV below the conduction-band bottom. That isn't among the levels above, since the state at a charge of +1 misses being stable by 0.31 eV where it comes nearest. In that state, with one unpaired electron and 51% of the atoms' spin on one B, it has 1 B at 1.49 Å, where N had 1 B at 1.34 Å, and lies 0.3 Å off the site. Stiff modes rule the phonons' mean energy, so the Huang–Rhys factor is a lower bound. By these energies so much of what the capture frees goes to phonons that it would hardly give light, so its peak and width are only for information. In our tests in GaN, this method's emission peaks were 0.15 to 0.9 eV too low.", "That near the conduction-band bottom, and at so high a charge, (−1/−2) may not lie in the gap at all, given the error of the correction for the cell's size.", "These numbers aren't settled, and are only for information. With the Fermi level at the valence-band top, the formation energy came out at 13.03 eV at a charge of −3 and 17.22 eV at −4.", "F₂ and N₂ are taken as no richer than at 1000 K and 1 bar, and all else is at 0 K. With the Fermi level less than 0.20 eV above the valence-band top its energy is below zero, so it would form until it had pushed the Fermi level back.", "The level (−1/−2) lies inside r²SCAN's own conduction band, and would leave the gap if it moved with that edge to HSE06's. Each charge's spin was chosen at a k-point that splits degenerate levels, and in PBEsol unless another came close there, so a higher one may be the true one. Only the nearest neighbours are listed, so longer bonds may be left out. HSE06 often makes so wide a gap too narrow, by a few tenths of an eV or, in the widest, by over 2 eV, so levels may lie further from one edge or both than is given, and one just inside the true gap may be missed. The edges' error also passes into the formation energies of charged states, and of those with a shallow or localised carrier."]}, "run_times": {"this_property": ["Our DFT code, r²SCAN single point (24 atoms, 24 k-points): 17 s on 4 vCPUs (AMD EPYC).", "Our DFT code, HSE06 single point with band energies (24 atoms, 32 k-points, bands at 1 k-point): 1.7 min on 32 vCPUs (AMD EPYC).", "Our DFT code, r²SCAN single point with band energies (24 atoms, 63 k-points, bands at 4 k-points): 26 s on 4 vCPUs (AMD EPYC).", "Our DFT code, r²SCAN DFPT Γ-point phonons, permittivity and Born charges with their ground state (24 atoms, 32 k-points, further k-points of its own for the field's response): 66 s on 16 vCPUs (AMD EPYC).", "pydefect, finite-size charge corrections, 30 runs: 1 to 3 s each on 4 vCPUs (AMD EPYC), summing to 59 s.", "Our DFT code, r²SCAN single point, 8 runs (72 atoms, 1 k-point): from 19 s to 93 s on 4 vCPUs (Intel Xeon), summing to 5.8 min.", "Its runs, timed or not, include those on the perfect crystal, and any on an element, but not those behind its hull of competing phases."]}}